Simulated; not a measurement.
{"material": "amorphous In₅₀Al₂₇Sn₂₃ oxide", "nominal_atomic_percent": {"Al": 10.33, "In": 19.12, "O": 61.76, "Sn": 8.8}, "how_its_cells_were_made": "The learned potential PET-MAD-S 1.6 cooled 6 melts of about 102 atoms (starting temperature 3600 to 4100 K) at 79 to 91 K/ps, with its pressure corrected to DFT's, to 45% of their starting temperature, and then to 300 K in a few ps. VASP, in r²SCAN+rVV10 without spin, then relaxed each glass's atoms and volume at 0 K. Springs kept the hot anions from pairing. So fast a quench leaves more disorder than a real glass has, and the composition may really crystallise or unmix.", "cell": "Number 5 of 6. One cell's values scatter about the glass's.", "atoms_in_the_cell": {"Al": 11, "In": 19, "O": 63, "Sn": 9}, "structure": {"method": "A learned potential's quench, last relaxed in r²SCAN+rVV10 by our DFT code.", "cubic_cell_side_angstrom": 10.817, "positions_angstrom": {"Al": [[3.63, 3.06, 3.27], [1.94, 4.17, 5.67], [1.88, 9.81, 9.48], [8.97, 2.21, 0.96], [0.07, 10.54, 1.83], [8.36, 5.41, 1.81], [6.41, 2.01, 6.31], [6.96, 8.57, 5.9], [1.55, 9.53, 4.0], [4.74, 7.52, 7.78], [4.59, 3.58, 0.03]], "In": [[6.92, 2.56, 3.46], [5.24, 5.65, 1.95], [9.73, 2.57, 6.27], [9.6, 5.36, 7.9], [1.76, 7.06, 6.75], [3.35, 7.0, 10.43], [1.74, 6.19, 3.09], [9.69, 7.97, 2.79], [10.11, 9.13, 6.99], [1.87, 0.33, 6.49], [6.53, 8.51, 1.88], [4.65, 4.51, 6.62], [2.13, 1.69, 0.67], [1.69, 3.39, 8.68], [10.07, 0.69, 9.03], [7.28, 2.75, 9.02], [5.97, 0.76, 0.69], [0.22, 2.69, 3.32], [8.66, 0.01, 4.19]], "O": [[3.76, 5.89, 3.41], [9.15, 2.14, 4.2], [1.09, 0.51, 10.06], [6.13, 2.78, 10.77], [0.39, 8.98, 8.95], [0.44, 4.63, 2.57], [1.23, 9.12, 5.87], [10.76, 6.03, 9.63], [8.76, 1.76, 10.12], [8.88, 6.14, 3.39], [4.55, 7.78, 1.29], [7.05, 6.26, 0.88], [1.06, 3.38, 10.65], [5.49, 5.88, 7.93], [7.94, 1.92, 7.2], [6.18, 6.99, 3.34], [2.48, 8.87, 10.8], [3.0, 10.38, 8.23], [1.94, 6.12, 0.89], [3.87, 0.44, 0.5], [7.65, 1.45, 1.87], [4.9, 1.88, 3.4], [8.48, 9.4, 5.74], [9.16, 3.98, 1.08], [9.69, 6.61, 1.06], [7.04, 6.84, 5.87], [10.46, 1.44, 1.57], [0.78, 7.99, 3.35], [3.99, 7.06, 6.14], [10.15, 9.25, 0.88], [3.15, 8.68, 3.48], [5.48, 2.87, 7.78], [3.03, 7.47, 8.42], [5.91, 0.45, 9.2], [7.08, 4.52, 2.9], [2.16, 2.37, 2.64], [7.9, 4.76, 9.06], [1.44, 5.75, 5.13], [3.49, 2.63, 9.84], [1.78, 10.42, 2.14], [2.61, 2.05, 7.39], [6.06, 8.81, 7.4], [8.76, 9.94, 8.61], [8.11, 9.22, 2.98], [2.78, 0.08, 4.66], [9.02, 4.59, 6.02], [5.25, 10.22, 2.49], [8.14, 7.57, 9.4], [10.47, 7.07, 7.09], [10.64, 10.38, 3.63], [5.61, 9.15, 4.89], [3.48, 3.71, 4.93], [5.43, 7.84, 9.55], [4.97, 0.88, 6.38], [10.51, 3.41, 8.07], [4.25, 3.78, 1.75], [10.63, 0.54, 7.0], [6.38, 3.69, 5.4], [6.98, 9.75, 0.29], [0.81, 2.87, 5.33], [4.8, 5.31, 10.52], [2.51, 4.74, 7.29], [6.85, 0.93, 4.82]], "Sn": [[6.6, 6.14, 9.67], [0.24, 5.02, 0.59], [3.49, 9.55, 1.58], [6.89, 9.4, 9.15], [4.82, 0.15, 4.46], [4.52, 7.52, 4.32], [7.68, 5.37, 4.79], [9.99, 7.88, 10.2], [4.24, 1.22, 8.32]]}}, "density": {"method": "The volume that VASP's r²SCAN+rVV10 gave after the learned potential's quench.", "known_error": "It was 4% from the measured density (root mean square) in 45 oxide glasses and dense films.", "g_per_cm3": 5.98}, "thermal_conductivity": {"method": "Calculated by the harmonic theory of Allen and Feldman, in r²SCAN+rVV10 without spin, by our plane-wave PAW DFT code. That relaxed the cell's atoms again at its volume, to 0.003 eV/Å, and found its force constants by perturbation theory, at 500 eV and Γ. They were interpolated to 4×4×4 wavevectors, with the long-ranged forces of the Born charges. A mode's diffusivity sums its couplings to the others by the heat flux, and we gave that sum's delta function a Gaussian's standard deviation of 1.2 meV, which is four spacings of the lower half of the modes. The modes have Bose–Einstein statistics, and the structure is frozen at every temperature. Anharmonicity, the long free paths of sound waves, any electrons' heat and a film's interfaces are left out.", "known_error": "It usually reads low, and it failed its check on films. For about 55 bulk oxide glasses at room temperature, it gave a median 0.8 of the measured value, and 0.65 to 1.1 for eight in ten. About a quarter of those were measured as diffusivities, which we multiplied by our own heat capacities. For 19 oxide and nitride films the median was 0.8 too, but that range was 0.5 to 1.6, and it predicted the changes between one laboratory's films no better than assuming none. In–Zn and In–Ga–Zn oxides read 0.45 to 0.75, and no oxide of Hf or Zr could be checked. Other temperatures are nearly unchecked, and the cold values can be much lower still, as Si₃N₄'s was at 100 K.", "at_300_k_w_per_m_k": 0.798, "along_x_y_and_z_at_300_k_w_per_m_k": [0.781, 0.752, 0.861], "by_temperature_w_per_m_k": {"100 K": 0.416, "150 K": 0.563, "200 K": 0.669, "250 K": 0.745, "300 K": 0.798, "400 K": 0.864, "500 K": 0.9, "600 K": 0.922}}, "dielectric_response": {"method": "Perturbation theory in r²SCAN+rVV10 by our DFT code, on a shifted 2×2×2 mesh, with the ions' part from the harmonic modes at Γ. One soft mode can dominate that part in a cell.", "known_error": "These weren't themselves checked against measurements. In 356 oxide cells both constants were a median 2% above those of a method in VASP, whose static constant erred by about 25% against measured oxides. That one was 1.6 to 1.8 times too high for five of nine films with much La or Zr, and only 0.4 to 0.6 of the four highest measured constants, those of Nb₂O₅, SrTa₂O₆, LaLuO₃ and a bismuth borate.", "electronic_dielectric_constant": 3.93, "static_dielectric_constant": 14.9, "mean_born_charges_e": {"Al": 2.84, "In": 3.28, "O": -2.06, "Sn": 4.01}}, "run_times": ["r²SCAN+rVV10 relaxation, perturbation theory with a field and Allen–Feldman sums in our DFT code (102 atoms): 638 s on 16 vCPUs (AMD EPYC)."]}